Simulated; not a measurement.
{"material": "Hf0.5Zr0.5O2 with Lu on 12.5% of the cation sites and Ta on 12.5% of the cation sites, stress-free", "series": ["Hf0.5Zr0.5O2 with 4 X on cation sites and 4 Ta on cation sites, in a cell of 32 formula units, stress-free: the element X changes", "Hf0.5Zr0.5O2 with n Lu on cation sites and n Ta on cation sites, in a cell of 32 formula units, stress-free: the number n changes", "Fluorite oxides with 4 Lu on cation sites and 4 Ta on cation sites, in a cell of 32 formula units, stress-free: the host changes"], "method": "Plane-wave PAW DFT in our DFT code, with static nuclei, in a neutral periodic cell of 32 formula units, Hf12Zr12Lu4Ta4O64. Structures were searched with the learned potential PET-MAD, which also proposed the steps, and relaxed on r²SCAN+rVV10's forces at the k-point (¼, ¼, ¼). Values in r²SCAN, PBEsol and LDA are each relaxed again in that functional, on its own lattice, and HSE06's are single points on the r²SCAN+rVV10 structures. Energies, gaps and charges are taken on four k-points that include Γ, after a search for lower electronic states, which also tries spin in the main method, and in the others if the gap is narrow. A gap is between the last filled and the first empty level there, a defect's included. The smooth cutoff is centred at 570 eV, or 510 eV in HSE06. The cell's edges are free and its angles held. The polar phase's long axis is a, its polar and spacer layers alternate along b, and its polar axis is c. Space groups are those of the pure oxides. The starting state was tested for a plateau by relaxing its atoms further, towards 0.001 eV/Å, and then its cell if they moved, and any fall of over 0.5 meV per formula unit was kept. The reversed states and any minimum on a route weren't tested so. The cations are in one fixed quasi-random arrangement. Coordinations are Hoppe's effective ones, with their weighted bond lengths. The dopants' and vacancies' sites aren't searched again in the reversed state, so it can differ in energy. Uniform reversal is a climbing elastic band on which the rows of anions along c are held in step, as is the ions' net shift along a and b. The atoms are otherwise free. A barrier is its top over the starting state. That top wasn't tested for a second unstable direction, so a lower way may lie beside it. The polarisation is half the charge that a reversal moves along c, by Berry phases. Those phases, and the images' and the reversed state's energies, are at (¼, ¼, ¼). The steepest slope is the field along c at which the band's own path would run downhill throughout. Nothing is relaxed in a field, so it only estimates the intrinsic coercive field. Real films switch by nuclei and moving walls, at lower fields. The free path holds no atoms, and its barrier depends on the cell's size. It was searched with PET-MAD, on which its way between the saddles rests. The other methods have only the saddle that is highest in the main one.", "known_errors": ["The checks against measurements give mean differences, for r²SCAN+rVV10 unless another method is named. Our marks were set beforehand. A value's is in brackets, and changes between compositions or stresses have to be within 50% of their size, with 80% going the right way.", "The polarisation by the tetragonal route, against spontaneous ones inferred from Y-doped HfO2 films: 12% off on 3 values (mark 20%). This met our marks.", "That polarisation, against √3 times the remanent one of (111) HfO2 films with Ce, Y or Zr: 2.1 times as large on 5 values (mark 20%); the changes are 46% off; 2 of 2 go the right way. This missed our marks. A remanent value counts only the part of a film that is polar and switches.", "The steepest slope of a uniform reversal's energy against its polarisation, on the route where it's least, against the coercive fields along c of (111) HfO2 films with Ce, Y or Zr: 7.7 times as large on 5 values (mark 50%). This missed our marks. Films switch by nuclei and moving walls.", "Barriers have no measured values. Other dopants weren't checked, nor the effects of vacancies or strain.", "VASP's r²SCAN+rVV10 differs by 4% on 22 barriers (of 74 meV per formula unit on average).", "In undoped crystals, on 24 barriers (of 106 meV per formula unit on average), the differences from the RPA are 5% for r²SCAN+rVV10, 7% for r²SCAN, 5% for PBEsol, 9% for LDA and 12% for HSE06.", "The free path is searched twice, the second time harder, and the lower sound one is kept. ", "Our DFT code warns that the Berry phases' mesh is coarse, but 2×2×4 k-points changed 15 polarisations by 0.3% at most.", "Another quasi-random arrangement of the dopants changed 48 uniform barriers by 11% on average, and 37 meV per formula unit at most."], "starting_state": {"r²SCAN+rVV10": {"a_b_c_A": [5.25, 5.042, 5.069], "volume_per_cation_site_A3": 33.54, "by_element": {"Lu": {"coordination": 6.7, "bond_A": 2.224, "bader_charge_e": 2.22}, "Hf": {"coordination": 6.7, "bond_A": 2.133, "bader_charge_e": 2.73}, "Zr": {"coordination": 6.7, "bond_A": 2.144, "bader_charge_e": 2.69}, "Ta": {"coordination": 6.5, "bond_A": 2.041, "bader_charge_e": 3.04}, "O": {"coordination": 3.3, "bond_A": 2.129, "bader_charge_e": -1.34}}, "mean_anion_shifts_from_fluorite_A": {"tetragonal_along_a": 0.354, "polar_along_c": 0.287, "antipolar_along_c": 0.283}}, "gap_eV": {"r²SCAN+rVV10": 4.0, "HSE06": 5.2}}, "uniform_reversal": {"by the tetragonal structure": {"motion": "The threefold oxygens go back through their fluorite sites, and the same layers end polar.", "barrier_meV_per_formula_unit": {"r²SCAN+rVV10": 52.8, "r²SCAN": 49.6, "PBEsol": 51.7, "LDA": 52.4, "HSE06": 47.4}, "polarisation_uC_per_cm2": {"r²SCAN+rVV10": 53.7, "r²SCAN": 51.5, "PBEsol": 54.2, "LDA": 56.7}, "steepest_slope_as_a_field_there_and_back_MV_per_cm": {"r²SCAN+rVV10": [12.7, 13.5], "r²SCAN": [11.6, 12.4], "PBEsol": [13.4, 14.0], "LDA": [13.5, 13.8]}, "reversed_state's_energy_meV_per_formula_unit": {"r²SCAN+rVV10": -2.3, "r²SCAN": -2.4, "PBEsol": -2.1, "LDA": -2.1}, "r²SCAN+rVV10": {"band": "It began as a straight one by the undistorted tetragonal structure, since a band by way of the relaxed tetragonal minimum was higher.", "anions'_mean_travel_against_the_cations_A": 0.572, "effective_charge_of_an_anion_over_that_travel_e": -1.96, "images": {"charge_switched_uC_per_cm2": [0.0, 7.1, 14.1, 22.5, 32.6, 42.6, 55.3, 67.4, 75.7, 85.8, 93.3, 100.1, 107.3], "energy_meV_per_formula_unit": [0.0, 7.5, 25.0, 44.5, 52.8, 48.0, 42.5, 48.7, 52.2, 42.5, 23.3, 5.4, -2.3], "largest_force_left_eV_per_A": 0.05}}, "top": {"r²SCAN+rVV10": {"a_b_c_A": [5.238, 5.083, 5.07], "volume_per_cation_site_A3": 33.75, "by_element": {"Lu": {"coordination": 7.0, "bond_A": 2.248, "bader_charge_e": 2.23}, "Hf": {"coordination": 6.3, "bond_A": 2.121, "bader_charge_e": 2.73}, "Zr": {"coordination": 6.5, "bond_A": 2.142, "bader_charge_e": 2.7}, "Ta": {"coordination": 5.1, "bond_A": 1.976, "bader_charge_e": 3.02}, "O": {"coordination": 3.1, "bond_A": 2.117, "bader_charge_e": -1.35}}, "mean_anion_shifts_from_fluorite_A": {"tetragonal_along_a": 0.3, "polar_along_c": 0.104, "antipolar_along_c": 0.078}}, "gap_eV": {"r²SCAN+rVV10": 4.13, "HSE06": 5.39}}}, "with the layers changing roles": {"motion": "The spacer layers turn polar as the polar ones turn into spacers. Halfway is the Pbcn structure, or the tetragonal one where the antipolar shift vanishes.", "barrier_meV_per_formula_unit": {"r²SCAN+rVV10": 76.2, "r²SCAN": 47.6, "PBEsol": 75.8, "LDA": 123.9, "HSE06": 34.1}, "HSE06_along_the_band": {"about": "The r²SCAN+rVV10 top is image 4, where the start is 0. HSE06 was run on each inner image whose r²SCAN+rVV10 energy over the start is positive and exceeds 80% of HSE06's at that top, and its highest counts as its top. Its own path wasn't relaxed.", "energy_by_image_meV_per_formula_unit": {"2": 23.2, "3": 34.1, "4": 27.9, "5": 8.8, "6": -6.3, "7": 7.8, "8": 26.0, "9": 31.8, "10": 20.2}}, "another_way": "In r²SCAN+rVV10 this band keeps an antipolar shift halfway, as the Pbcn structure does. A second band to the same state, begun by the tetragonal structure, has a barrier of 52.4 meV per formula unit. So this route's other values aren't for the lowest way to that state.", "polarisation_uC_per_cm2": {"r²SCAN+rVV10": 53.6, "r²SCAN": 51.4, "PBEsol": 54.1, "LDA": 56.6}, "steepest_slope_as_a_field_there_and_back_MV_per_cm": {"r²SCAN+rVV10": [13.4, 14.0], "r²SCAN": [11.5, 12.2], "PBEsol": [13.4, 13.5], "LDA": [17.6, 18.7]}, "reversed_state's_energy_meV_per_formula_unit": {"r²SCAN+rVV10": -6.0, "r²SCAN": -6.1, "PBEsol": -5.5, "LDA": -5.3}, "antipolar_shift_near_halfway_A": {"r²SCAN+rVV10": 0.39, "r²SCAN": 0.4, "PBEsol": 0.39, "LDA": 0.37}, "r²SCAN+rVV10": {"anions'_mean_travel_against_the_cations_A": 0.573, "effective_charge_of_an_anion_over_that_travel_e": -1.96, "images": {"charge_switched_uC_per_cm2": [0.0, 10.2, 21.1, 31.8, 41.3, 48.4, 52.9, 57.4, 64.3, 73.9, 84.9, 96.6, 107.2], "energy_meV_per_formula_unit": [0.0, 13.5, 43.0, 67.8, 76.3, 70.7, 65.6, 70.1, 75.4, 67.1, 41.3, 8.2, -6.0], "largest_force_left_eV_per_A": 0.05}}, "top": {"r²SCAN+rVV10": {"a_b_c_A": [5.553, 5.014, 5.147], "volume_per_cation_site_A3": 35.82, "by_element": {"Lu": {"coordination": 5.9, "bond_A": 2.193, "bader_charge_e": 2.23}, "Hf": {"coordination": 5.7, "bond_A": 2.081, "bader_charge_e": 2.73}, "Zr": {"coordination": 5.7, "bond_A": 2.1, "bader_charge_e": 2.7}, "Ta": {"coordination": 5.6, "bond_A": 1.98, "bader_charge_e": 3.04}, "O": {"coordination": 2.8, "bond_A": 2.081, "bader_charge_e": -1.35}}, "mean_anion_shifts_from_fluorite_A": {"tetragonal_along_a": 0.495, "polar_along_c": 0.073, "antipolar_along_c": 0.32}}, "gap_eV": {"r²SCAN+rVV10": 4.47, "HSE06": 5.71}}}, "across the cation planes": {"motion": "The threefold oxygens go on through a plane of cations, by the Pbcm structure. That moves charge the opposite way to the other two routes.", "barrier_meV_per_formula_unit": {"r²SCAN+rVV10": 143.0, "r²SCAN": 154.6, "PBEsol": 145.6, "LDA": 144.2, "HSE06": 172.1}, "polarisation_uC_per_cm2": {"r²SCAN+rVV10": 67.2, "r²SCAN": 68.6, "PBEsol": 66.9, "LDA": 66.5}, "steepest_slope_as_a_field_there_and_back_MV_per_cm": {"r²SCAN+rVV10": [16.2, 16.8], "r²SCAN": [17.2, 17.7], "PBEsol": [17.0, 17.8], "LDA": [17.3, 18.3]}, "reversed_state's_energy_meV_per_formula_unit": {"r²SCAN+rVV10": -0.3, "r²SCAN": -0.2, "PBEsol": -0.3, "LDA": -0.5}, "r²SCAN+rVV10": {"anions'_mean_travel_against_the_cations_A": 0.693, "effective_charge_of_an_anion_over_that_travel_e": -2.03, "images": {"charge_switched_uC_per_cm2": [0.0, 8.4, 19.4, 33.3, 49.1, 66.3, 84.7, 100.8, 114.5, 125.9, 134.3], "energy_meV_per_formula_unit": [0.0, 9.4, 40.7, 87.5, 128.4, 142.8, 128.0, 88.7, 41.5, 9.0, -0.3], "largest_force_left_eV_per_A": 0.04}}, "top": {"r²SCAN+rVV10": {"a_b_c_A": [5.271, 4.987, 4.994], "volume_per_cation_site_A3": 32.82, "by_element": {"Lu": {"coordination": 6.5, "bond_A": 2.232, "bader_charge_e": 2.21}, "Hf": {"coordination": 6.3, "bond_A": 2.121, "bader_charge_e": 2.72}, "Zr": {"coordination": 6.1, "bond_A": 2.126, "bader_charge_e": 2.68}, "Ta": {"coordination": 6.0, "bond_A": 2.013, "bader_charge_e": 3.01}, "O": {"coordination": 3.0, "bond_A": 2.103, "bader_charge_e": -1.34}}, "mean_anion_shifts_from_fluorite_A": {"tetragonal_along_a": 0.368, "polar_along_c": 0.619, "antipolar_along_c": 0.618}}, "gap_eV": {"r²SCAN+rVV10": 3.96, "HSE06": 5.07}}}}, "easiest_uniform_route": {"r²SCAN+rVV10": "with the layers changing roles or by the tetragonal structure (within 2 meV)", "note": "r²SCAN+rVV10 counts the second band with the layers changing roles. The other methods have only the first bands."}, "lowest_free_path_found": {"search": "PET-MAD relaxed 14 paths, towards 3 reversed states. The one that was kept, by its r²SCAN+rVV10 top, began as the route by the tetragonal structure, taken as a moving front. It has 2 high summits in PET-MAD, of which r²SCAN+rVV10 refined 2. No path began from the second, lower band with the layers changing roles, which might have led to a lower one.", "barrier_meV_per_formula_unit": {"r²SCAN+rVV10": 42.4, "r²SCAN": 36.8, "PBEsol": 41.4, "LDA": 40.8, "HSE06": 33.3}, "r²SCAN+rVV10": {"barrier_eV_per_cell": 1.36, "barrier_over_the_lowest_uniform_one": 0.81, "rows_of_oxygen_at_the_top": {"under a fifth of the way": 2, "on their way": 6, "over four fifths of the way": 0}}, "top": {"r²SCAN+rVV10": {"a_b_c_A": [5.255, 5.075, 5.084], "volume_per_cation_site_A3": 33.89, "by_element": {"Lu": {"coordination": 6.9, "bond_A": 2.25, "bader_charge_e": 2.23}, "Hf": {"coordination": 6.4, "bond_A": 2.125, "bader_charge_e": 2.73}, "Zr": {"coordination": 6.4, "bond_A": 2.137, "bader_charge_e": 2.69}, "Ta": {"coordination": 5.3, "bond_A": 1.977, "bader_charge_e": 3.02}, "O": {"coordination": 3.1, "bond_A": 2.117, "bader_charge_e": -1.35}}, "mean_anion_shifts_from_fluorite_A": {"tetragonal_along_a": 0.318, "polar_along_c": 0.127, "antipolar_along_c": 0.131}}, "gap_eV": {"r²SCAN+rVV10": 4.25, "HSE06": 5.44}}}, "changes": {"from": "Hf0.5Zr0.5O2, stress-free", "the barrier to uniform reversal by the tetragonal structure, in meV per formula unit": {"r²SCAN+rVV10": -9.4, "r²SCAN": -11.5, "PBEsol": -7.5, "LDA": -4.5, "HSE06": -12.0, "methods_agree_on_the_sign": "yes"}, "the barrier to uniform reversal with the layers changing roles, in meV per formula unit": {"r²SCAN+rVV10": -22.1, "r²SCAN": -22.5, "PBEsol": -21.5, "LDA": -20.8, "HSE06": -20.2, "methods_agree_on_the_sign": "yes"}, "the barrier to uniform reversal across the cation planes, in meV per formula unit": {"r²SCAN+rVV10": -5.2, "r²SCAN": -7.2, "PBEsol": -6.8, "LDA": -4.1, "HSE06": -9.4, "methods_agree_on_the_sign": "yes"}, "the barrier on the lowest free path found, in meV per formula unit": {"methods_agree_on_the_sign": "yes", "note": "The two paths lead to different reversed states, by different routes, which the methods can rank differently."}, "the polarisation that reverses by the tetragonal structure, in μC/cm²": {"r²SCAN+rVV10": -0.1, "r²SCAN": -0.5, "PBEsol": -0.3, "LDA": 0.0, "methods_agree_on_the_sign": "too close to tell"}, "the polarisation that reverses across the cation planes, in μC/cm²": {"r²SCAN+rVV10": -0.1, "r²SCAN": 0.1, "PBEsol": -0.1, "LDA": -0.2, "methods_agree_on_the_sign": "too close to tell"}}, "r²SCAN+rVV10_structure_at_the_top_by_the_tetragonal_structure": {"cell_A": [[10.477, 0.0, 0.0], [0.0, 10.166, 0.0], [0.0, 0.0, 10.141]], "fractional_positions": {"Lu": "0.0021 0.0032 0.0193; 0.4977 0.2490 0.2631; 0.5092 0.4925 0.5165; 0.7541 0.7608 0.0131", "Hf": "0.0094 0.0017 0.5102; 0.0010 0.2449 0.7630; 0.0069 0.4991 0.5111; 0.9978 0.7509 0.2613; 0.2639 0.2433 0.5082; 0.2562 0.7446 0.5076; 0.4901 0.2455 0.7603; 0.5049 0.5101 0.0087; 0.4995 0.7477 0.2595; 0.7567 0.9991 0.7689; 0.7545 0.2527 0.0101; 0.7567 0.2376 0.5148", "Zr": "0.9978 0.2474 0.2670; 0.9996 0.5033 0.0137; 0.9917 0.7503 0.7635; 0.2482 0.0040 0.2579; 0.2411 0.0015 0.7627; 0.2553 0.2433 0.0089; 0.2423 0.5013 0.7629; 0.2523 0.7536 0.0180; 0.5081 0.0106 0.0126; 0.5111 0.9987 0.5096; 0.7441 0.0081 0.2592; 0.7560 0.7410 0.5103", "Ta": "0.2418 0.4994 0.2627; 0.4798 0.7507 0.7644; 0.7349 0.5058 0.2576; 0.7554 0.4965 0.7580", "O": "0.1441 0.1338 0.1429; 0.1102 0.1330 0.3905; 0.1489 0.1305 0.6373; 0.1115 0.1379 0.8875; 0.0845 0.3916 0.1604; 0.1614 0.3880 0.3974; 0.0925 0.3842 0.6515; 0.1585 0.3897 0.9068; 0.1550 0.6222 0.1442; 0.1004 0.6289 0.3873; 0.1501 0.6303 0.6366; 0.0947 0.6346 0.8943; 0.1095 0.8726 0.1563; 0.1633 0.8887 0.4095; 0.0847 0.8900 0.6588; 0.1575 0.8844 0.9036; 0.3879 0.1236 0.1347; 0.3587 0.1026 0.3953; 0.3996 0.1163 0.6380; 0.3577 0.1178 0.8869; 0.3295 0.3776 0.1550; 0.3996 0.3550 0.4094; 0.3421 0.3626 0.6587; 0.4131 0.3659 0.9069; 0.3996 0.6224 0.1401; 0.3428 0.6085 0.3836; 0.4013 0.6245 0.6466; 0.3451 0.6220 0.8913; 0.3544 0.8712 0.1486; 0.4145 0.8490 0.4087; 0.3337 0.8594 0.6556; 0.4056 0.8663 0.8956; 0.6449 0.1299 0.1328; 0.6134 0.1312 0.3942; 0.6514 0.1072 0.6374; 0.6051 0.1578 0.8947; 0.5917 0.3960 0.1494; 0.6708 0.3845 0.3937; 0.6073 0.3623 0.6559; 0.6686 0.4139 0.9058; 0.6474 0.6286 0.1424; 0.6058 0.6325 0.3853; 0.6610 0.6089 0.6439; 0.5861 0.6538 0.8867; 0.5984 0.8846 0.1545; 0.6649 0.8864 0.4065; 0.5816 0.8560 0.6525; 0.6499 0.9100 0.9039; 0.8863 0.1427 0.1409; 0.8601 0.1041 0.3948; 0.9015 0.1222 0.6386; 0.8534 0.1273 0.8868; 0.8345 0.3865 0.1536; 0.9158 0.3467 0.4186; 0.8441 0.3670 0.6575; 0.9099 0.3635 0.9029; 0.8986 0.6282 0.1416; 0.8469 0.5968 0.3881; 0.9018 0.6138 0.6391; 0.8447 0.6112 0.8816; 0.8588 0.8813 0.1612; 0.9181 0.8440 0.4176; 0.8337 0.8602 0.6526; 0.8989 0.8699 0.8921"}}, "run_times": ["tighter r²SCAN+rVV10 relaxations of the phases in our DFT code, 14 runs (96 atoms): 57 to 393 s each on 8 vCPUs (AMD EPYC, Intel Xeon).", "one route's r²SCAN+rVV10 relaxations and elastic bands in our DFT code, with starts and steps from PET-MAD, 5 runs (96 atoms): 555 to 2,057 s each on 8 vCPUs (AMD EPYC, Intel Xeon).", "a search for paths with PET-MAD, and its r²SCAN+rVV10 saddles in our DFT code, 2 runs (96 atoms): 2,730 to 3,422 s each on 8 vCPUs (AMD EPYC, Intel Xeon).", "r²SCAN+rVV10 single points in our DFT code, with a search for lower electronic states and Bader charges (96 atoms): 5,996 s on 8 vCPUs (Intel Xeon).", "the phases, bands and saddle relaxed again in r²SCAN, in our DFT code, with steps from PET-MAD (96 atoms): 1,959 s on 8 vCPUs (AMD EPYC).", "tighter r²SCAN relaxations of the phases in our DFT code (96 atoms): 317 s on 8 vCPUs (AMD EPYC).", "r²SCAN single points in our DFT code, with a search for lower electronic states (96 atoms): 1,392 s on 8 vCPUs (Intel Xeon).", "the phases, bands and saddle relaxed again in PBEsol, in our DFT code, with steps from PET-MAD (96 atoms): 3,305 s on 8 vCPUs (Intel Xeon).", "tighter PBEsol relaxations of the phases in our DFT code (96 atoms): 268 s on 8 vCPUs (AMD EPYC).", "PBEsol single points in our DFT code, with a search for lower electronic states (96 atoms): 208 s on 8 vCPUs (AMD EPYC).", "the phases, bands and saddle relaxed again in LDA, in our DFT code, with steps from PET-MAD (96 atoms): 1,623 s on 8 vCPUs (AMD EPYC).", "tighter LDA relaxations of the phases in our DFT code (96 atoms): 172 s on 8 vCPUs (AMD EPYC).", "LDA single points in our DFT code, with a search for lower electronic states (96 atoms): 155 s on 8 vCPUs (AMD EPYC).", "HSE06 single points in our DFT code, with a search for lower electronic states (96 atoms): 2,594 s on 16 vCPUs (AMD EPYC).", "r²SCAN+rVV10 single points in our DFT code, with a search for lower electronic states and Berry phases (96 atoms): 3,600 s on 8 vCPUs (Intel Xeon).", "r²SCAN single points in our DFT code, with a search for lower electronic states and Berry phases (96 atoms): 1,936 s on 8 vCPUs (AMD EPYC).", "PBEsol single points in our DFT code, with a search for lower electronic states and Berry phases (96 atoms): 1,330 s on 8 vCPUs (Intel Xeon).", "LDA single points in our DFT code, with a search for lower electronic states and Berry phases (96 atoms): 463 s on 8 vCPUs (AMD EPYC).", "r²SCAN+rVV10 single points in our DFT code, with a search for lower electronic states (96 atoms): 345 s on 16 vCPUs (Intel Xeon Platinum 8488C).", "r²SCAN+rVV10 single points in our DFT code, with a search for lower electronic states, 2 runs (96 atoms): 519 to 762 s each on 8 vCPUs (Intel Xeon).", "HSE06 single points in our DFT code, with a search for lower electronic states (96 atoms): 96 s on one H100."]}